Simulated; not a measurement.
{"formula": "Sr2MgNpO6", "space_group": "P2_1/c", "property": "band gap", "method": {"name": "HSE06, without phonons or spin–orbit coupling", "program": "dft", "known_error": "We have no test on such magnets, and in our tests on four magnetic dioxides of actinides HSE06 missed the measured gap by 0.3 eV on average."}, "notes": ["Spin–orbit coupling, which is left out, splits a partly filled f shell, and may change this gap markedly.", "Coordinates of k are in the reciprocal axes of the conventional cell.", "The remaining notes are on the crystal's structure and ground state.", "A partly filled 5f shell has several states in r²SCAN, and a calculation can end in one that is up to 0.1 eV per atom above the lowest, with another gap and another ranking of the magnetic orders.", "The ground state's moments on neptunium are the spins alone, without the orbital moments that spin–orbit coupling brings. The real moments on neptunium, and their order, may be quite different, or they may vanish.", "r²SCAN puts the filled 5f levels of neptunium too high and the empty ones too low, so the real gap may be much wider than r²SCAN's, as it was by 1.5 to 2 eV in our tests of three dioxides.", "r²SCAN can choose the wrong magnetic order, or give one to a crystal that really has none."], "caution": "The crystal's structure or ground state is in some doubt; see the notes after the results.", "structure": {"cell": {"a": 5.77, "b": 5.787, "c": 9.975, "beta": 125.24}, "sites": [["Sr", "4e", 0.2427, 0.0303, 0.7489], ["Mg", "2a", 0, 0, 0], ["Np", "2d", 0.5, 0, 0.5], ["O", "4e", 0.1827, 0.2133, 0.4642], ["O", "4e", 0.249, 0.7185, 0.462], ["O", "4e", 0.3229, 0.0157, 0.2524]], "relaxed_in": "r²SCAN", "starting_structure": "a calculated one from the Alexandria database"}, "values": {"band_gap_eV": 4.27, "gap_type": "direct", "valence_top_at": "zone-boundary point k = (0.5, 0, 0)", "conduction_bottom_at": "zone-boundary point k = (0.5, 0, 0)", "least_direct_gap_eV": 4.27, "band_gap_with_spin_orbit_eV": null}, "ground_state": {"method": "r²SCAN", "program": "dft", "energy_above_hull_meV_per_atom": 0, "band_gap_eV": 2.34, "band_gap_with_spin_orbit_eV": 1.94, "magnetic_order": "antiferromagnetic", "kind_of_order_is_decided_in_this_method": false}, "notes_on_the_results": {"notes": ["The conduction bands are as low at the zone-boundary point k = (0, 0.5, 0.5), to within 0.01 eV.", "HSE06 with spin–orbit coupling isn't set up here for magnets. The change that the coupling makes in r²SCAN would leave a gap of 3.87 eV, but what it does to this partly filled shell there needn't hold in HSE06.", "The remaining notes are on the crystal's structure and ground state.", "The magnetic order is undecided, since the lowest states are too close to rank with confidence."]}, "run_times": {"this_property": ["HSE06 single point with band energies, 2 runs (20 atoms, 36 k-points, bands at 6 k-points, spin-polarised): 8.1 to 11 min each on 16 vCPUs (Intel Xeon).", "PBEsol+U single point, 2 runs (20 atoms, 8 k-points, spin-polarised): 17 to 26 s each on 4 vCPUs (Intel Xeon).", "PBEsol+U search for the lowest filling of the orbitals (20 atoms, 8 k-points, spin-polarised, light settings): 22 s on 4 vCPUs (Intel Xeon).", "Together these used 5.1 vCPU-hours."]}}